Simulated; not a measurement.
{"formula": "Ta4Nb2C3As3", "space_group": "C2/c", "property": "relaxed structure and formation energy", "method": {"name": "r²SCAN", "program": "dft", "known_error": "On compounds other than oxides and halides in our tests, it missed measured formation enthalpies by 0.06 eV per atom and volumes by 1.6% on average. Its competing phases and elements may have used any of our builds. Put on one zero, their energies agreed within 0.13 meV per atom in nine of ten, but about one magnetic run in fifty ended in another state."}, "notes": ["A learned potential took the relaxation's first steps, and DFT finished it. No distortion of lower symmetry was looked for, except any that an order of spins or orbitals brings, so the crystal may be unstable against one.", "The values with spin–orbit coupling rest on a further run, with no atom moved. All the others leave it out.", "The hull is built from a list of measured and predicted phases of these elements, in the same method. Most of those were relaxed by a learned potential and then loosely by DFT, which in a few left the potential's cell as it was.", "In our tests the cohesive energies of 22 transition metals missed by 0.4 eV per atom on average, and a compound carries its elements' errors in proportion.", "The states at the Fermi level are averaged over about 0.1 eV.", "A label such as Ta1 counts that element's sites, in the structure's order.", "The formation energy is relative to bcc Ta, bcc Nb, graphite and black As (not its usual form).", "Our list of phases has no other structure of this formula, so none was compared."], "structure": {"cell": {"a": 10.017, "b": 5.788, "c": 12.274, "beta": 105.78}, "sites": [["Ta", "8f", 0.1144, 0.0876, 0.0938], ["Ta", "8f", 0.2208, 0.081, 0.4062], ["Nb", "8f", 0.0497, 0.4186, 0.9058], ["C", "4c", 0.25, 0.25, 0], ["C", "8f", 0.0858, 0.2431, 0.5], ["As", "4e", 0, 0.9163, 0.25], ["As", "8f", 0.1669, 0.4165, 0.2508]], "relaxed_in": "r²SCAN", "before_relaxation": {"source": "a calculated one from the Open Quantum Materials Database", "space_group": "C2/c", "cell": {"a": 10.008, "b": 5.771, "c": 12.446, "beta": 105.58}, "sites": [["Ta", "8f", 0.1145, 0.0868, 0.0936], ["Ta", "8f", 0.2205, 0.0817, 0.4063], ["Nb", "8f", 0.0499, 0.4185, 0.9053], ["C", "4c", 0.25, 0.25, 0], ["C", "8f", 0.0854, 0.2438, 0.5], ["As", "4e", 0, 0.918, 0.25], ["As", "8f", 0.1671, 0.417, 0.2505]]}}, "values": {"formation_energy_eV_per_atom": -0.701, "energy_above_hull_meV_per_atom": 16, "cohesive_energy_eV_per_atom": 7.05, "band_gap_eV": 0.0, "states_at_fermi_level_per_eV_per_atom": 0.3, "unenhanced_sommerfeld_coefficient_mJ_per_K2_per_mol_of_atoms": 0.7, "density_g_per_cm3": 11.35, "volume_Å3_per_atom": 14.27, "magnetic_order": "none", "formation_energy_with_spin_orbit_eV_per_atom": -0.697, "band_gap_with_spin_orbit_eV": 0.0, "states_at_fermi_level_with_spin_orbit_per_eV_per_atom": 0.3, "dimensions_of_bonding": 3, "is_polar": false, "nearest_neighbours_Å": {"Ta–C": 2.21, "Nb–C": 2.25, "Nb–As": 2.65}, "neighbours": {"Ta1 and Ta2": "3 C at 2.21 Å, 3 As at 2.66 to 2.68 Å, 4 Nb (1 at 2.93 and 3 at 3.30 to 3.36 Å) and 6 Ta at 2.95 to 3.69 Å [TaC₃As₃ octahedron, angles 77 to 99°]", "Nb": "3 C at 2.25 Å, 3 As (1 at 2.65 and 2 at 2.67 Å), 1 Nb at 2.91 Å and 8 Ta (2 at 2.93, 2 at 3.30 and 4 at 3.36 Å) [NbC₃As₃ octahedron, angles 77 to 99°]", "C1 and C2": "4 Ta at 2.21 Å and 2 Nb at 2.25 Å", "As1 and As2": "2 Nb at 2.65 to 2.67 Å and 4 Ta at 2.66 to 2.68 Å"}, "lowest_mixture_of_other_formulas": [{"formula": "Ta6C5", "space_group": "P3_112", "share_of_atoms": 0.458, "formation_energy_eV_per_atom": -0.718, "structure_is_by_analogy": true}, {"formula": "NbAs", "space_group": "I4_1md", "share_of_atoms": 0.333, "formation_energy_eV_per_atom": -0.792, "structure_is_from": "the Materials Project"}, {"formula": "TaAs2", "space_group": "C2/m", "share_of_atoms": 0.125, "formation_energy_eV_per_atom": -0.537, "structure_is_from": "the Materials Project"}, {"formula": "TaC", "space_group": "Fm-3m", "share_of_atoms": 0.083, "formation_energy_eV_per_atom": -0.688, "structure_is_from": "the Materials Project"}], "energy_above_that_mixture_meV_per_atom": 16}, "notes_on_the_results": {"notes": ["Through its 3 C and 3 As, each Ta shares a face with 1 Ta, edges with 5 Ta and 4 Nb, and corners with 5 Ta (Ta–C/As–Ta 137 to 180°) and 4 Nb. Through its 3 C and 3 As, Nb shares a face with 1 Nb, edges with 8 Ta and 1 Nb, and corners with 8 Ta and 1 Nb (Nb–C–Nb 180°).", "No lower state came from starting with parallel or opposed spins."]}, "run_times": {"relaxation_and_ground_state": ["The learned potential PET-MAD, first guess at the structure, which DFT may not use (24 atoms): 13 s on 4 vCPUs (AMD EPYC).", "r²SCAN single point (24 atoms, 30 k-points, spin-polarised): 43 s on 4 vCPUs (Intel Xeon).", "r²SCAN single point, 10 runs: from 20 s (24 atoms, 108 k-points, light settings) to 2.1 min (48 atoms, 54 k-points, spin-polarised, light settings) on 16 vCPUs (Intel Xeon), summing to 7.8 min.", "r²SCAN relaxation, 2 runs (24 atoms): 28 s (135 k-points, 5 steps) and 59 s (288 k-points, 4 steps) on 16 vCPUs (Intel Xeon).", "r²SCAN single point with band energies (24 atoms, 144 k-points, bands at 219 k-points): 1.7 min on 16 vCPUs (Intel Xeon).", "r²SCAN single point with density of states (24 atoms, 64 k-points, 512-point k-mesh for the density of states): 42 s on 16 vCPUs (Intel Xeon).", "r²SCAN+SOC single point with density of states (24 atoms, 64 k-points, 512-point k-mesh for the density of states): 3.6 min on 16 vCPUs (Intel Xeon).", "Together these used 4.1 vCPU-hours."]}}